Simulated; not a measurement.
{"formula": "MgMn5O8", "space_group": "I-4m2", "property": "lattice thermal conductivity", "of": {"temperature_K": 300}, "method": {"name": "the phonons' Boltzmann equation with three-phonon, four-phonon and isotope scattering but none by spins, and wave-like tunnelling between branches, on forces from r²SCAN+U", "program": "The DFT code, phono3py 4.13 and FourPhonon 1.3, with our own scripts for the force constants", "known_error": "In our test of r²SCAN near 300 K on 44 crystals that are bonded in three dimensions, it lay typically 13% above single crystals' measured values and 50% above polycrystals', and one in ten was off by a factor of 2. None of those was a metal or a magnet, or held hydrogen."}, "notes": ["The conductivity is a mean over directions, for the perfect lattice as it is at 0 K, whether or not that survives to this temperature.", "The force constants were fitted to the forces in 100 randomly displaced supercells, with Born charges found by perturbation theory with PBEsol+U, on the crystal as relaxed in that, with a U of 3.9 eV on Mn.", "The strongest bonds set the cubic forces' share, which says little of a loosely held atom.", "The carriers' medians are weighted by the heat that each mode carries, and that of the free path needn't be the product of the other two. These medians follow whichever modes still carry the heat, so more scattering can raise them.", "Branches are counted from the lowest at each wavevector.", "The phonons' mesh has 490 wavevectors, and a listed mode's share of the heat is that of all its equivalent wavevectors together. The modes nearest Γ also stand for the longer waves that the mesh misses, so their shares, and those of the lowest frequencies, depend on the mesh.", "Tunnelling between branches is in the conductivity, and is left out of the shares of the heat and of the medians.", "The crystal is taken as perfectly ordered, and any mixing of its elements on one kind of site, as in a solid solution, would usually lower the conductivity, and greatly if their masses differ widely.", "An element's sites are numbered in the order in which the structure lists them.", "The heat capacity and the diffusivity too are the vibrations' alone.", "Wavevectors q are in the reciprocal axes of the conventional cell.", "The remaining notes are on the crystal's structure and ground state.", "In our tests on oxides, the gap in r²SCAN with a U missed measured ones by 0.5 eV on average, and was about as often too wide as too narrow.", "r²SCAN+U can choose the wrong magnetic order, or give one to a crystal that really has none."], "caution": "The crystal's structure or ground state is in some doubt; see the notes after the results.", "structure": {"cell": {"a": 5.754, "c": 9.415}, "sites": [["Mg", "2a", 0, 0, 0], ["Mn", "2c", 0, 0.5, 0.25], ["Mn", "8i", 0.2512, 0, 0.3757], ["O", "8i", 0.2221, 0, 0.6172], ["O", "8i", 0.2741, 0, 0.129]], "relaxed_in": "r²SCAN+U (U = 1.7 eV on Mn)", "starting_structure": "a calculated one from the Materials Project"}, "values": {"conductivity_W_per_m_K": 14, "conductivity_by_axis_W_per_m_K": {"a": 16, "b": 16, "c": 9.0}, "isotopically_pure_conductivity_W_per_m_K": 14, "conductivity_in_100_nm_grains_W_per_m_K": 7.9, "conductivity_by_axis_within_one_100_nm_grain_W_per_m_K": {"a": 9.6, "b": 9.6, "c": 4.6}, "frequency_below_which_heat_is_carried_in_100_nm_grains_cm-1": {"50%": 94, "90%": 331}, "percent_of_heat_by_the_lowest_three_branches_in_100_nm_grains": 70, "lattice_thermal_diffusivity_mm2_per_s": 4.9, "isochoric_heat_capacity_MJ_per_m3_K": 2.83, "heat_carriers": {"median_free_path_nm": 75, "median_speed_km_per_s": 3.5, "median_lifetime_ps": 18, "percent_of_heat_capacity_that_carries_half_the_heat": 0.88}, "frequency_below_which_heat_is_carried_cm-1": {"50%": 77, "90%": 257}, "percent_of_heat_by_frequency_cm-1": {"0 to 50": 21, "50 to 100": 48, "100 to 150": 16, "150 to 200": 3, "200 to 250": 1, "250 to 300": 3, "300 to 350": 2, "350 to 400": 1, "over 400": 4}, "percent_of_heat_by_branch": {"1": 25, "2": 40, "3": 18, "4": 2, "5": 1, "6": 0, "7 to 42": 14}, "modes_that_carry_the_most_heat": [{"branch": 3, "at": "q = (1/7, 0, 0)", "equivalent_wavevectors": 4, "frequency_cm-1": 64, "speed_km_per_s": 7.3, "lifetime_ps": 29, "percent_of_heat": 5.0}, {"branch": 2, "at": "q = (1/7, 0, 0)", "equivalent_wavevectors": 4, "frequency_cm-1": 30, "speed_km_per_s": 3.6, "lifetime_ps": 99, "percent_of_heat": 4.2}, {"branch": 2, "at": "q = (1/7, 1/7, 1/5)", "equivalent_wavevectors": 8, "frequency_cm-1": 60, "speed_km_per_s": 4.3, "lifetime_ps": 46, "percent_of_heat": 3.9}, {"branch": 1, "at": "q = (1/7, 0, 1/5)", "equivalent_wavevectors": 8, "frequency_cm-1": 33, "speed_km_per_s": 3.2, "lifetime_ps": 71, "percent_of_heat": 3.7}, {"branch": 2, "at": "q = (2/7, 1/7, 1/5)", "equivalent_wavevectors": 16, "frequency_cm-1": 77, "speed_km_per_s": 4.5, "lifetime_ps": 23, "percent_of_heat": 3.6}, {"branch": 3, "at": "q = (1/7, 0, 1/5)", "equivalent_wavevectors": 8, "frequency_cm-1": 78, "speed_km_per_s": 6.9, "lifetime_ps": 14, "percent_of_heat": 3.4}, {"branch": 2, "at": "q = (1/7, 1/7, 0)", "equivalent_wavevectors": 4, "frequency_cm-1": 54, "speed_km_per_s": 4.4, "lifetime_ps": 52, "percent_of_heat": 2.7}, {"branch": 1, "at": "q = (1/7, 0, 0)", "equivalent_wavevectors": 4, "frequency_cm-1": 20, "speed_km_per_s": 2.6, "lifetime_ps": 120, "percent_of_heat": 2.6}], "heat_capacity_weighted_anharmonic_linewidth_percent_of_frequency": 1.3, "cubic_forces_at_classical_thermal_displacements_percent_of_harmonic": 16, "four_phonon_percent_of_heat_carrying_phonons_scattering": 5, "tunnelling_percent_of_conductivity": 4}, "ground_state": {"method": "r²SCAN+U", "program": "dft", "energy_above_hull_meV_per_atom": 2, "magnetic_order": "ferrimagnetic", "kind_of_order_is_decided_in_this_method": false}, "notes_on_the_results": {"notes": ["The forces are those of the ferrimagnetic state that was calculated, at 0 K. Its spins or orbitals then have less symmetry than the crystal, so the fit averages the force constants over their domains, and misses the harmonic forces by 2.7%. Heat that the spins carry is left out, and so is their scattering of phonons. That scattering would lower the lattice's part, above all where the spins are disordered. In our test at 300 K, MnF₂, MnO and MnTe, and NiO and Fe₂O₃ with a U, came out at 0.7 to 1.4 times their measured conductivities, but Cr₂O₃ at 3.4 times.", "The conductivity would be 5% higher without four-phonon scattering, and unchanged in the relaxation-time approximation.", "Our own correction for the longest sound waves, which phono3py's mesh samples poorly, gives 14% of the conductivity.", "The grains' walls are taken to scatter every phonon. The conductivity in grains includes 0.52 W/(m K) of tunnelling, which was calculated again with the walls' scattering added to the modes' widths. The values by axis within one grain include tunnelling.", "Tunnelling isn't calculated again for the mean values without four-phonon scattering and with one isotope of each element, but is held at 0.52 W/(m K).", "By the fitted force constants, the lowest optical mode at Γ is 127 cm⁻¹, with 81% of its kinetic energy on Mn (71% on Mn2 and 10% on Mn1) and 18% on O; and the lowest mode of the waves that double the cell, at q = (1/2, 0, 1/2), is 86 cm⁻¹, moving the atoms mostly perpendicular to c, with 68% of its kinetic energy on Mn (60% on Mn2) and 31% on O (17% on O1 and 14% on O2). A mode can be low because its atoms are heavy, so these shares needn't show which atom is held most loosely.", "A separate calculation of its harmonic spectrum, by frozen waves, found no imaginary mode at its own wavevectors.", "The remaining notes are on the crystal's structure and ground state.", "The magnetic order is undecided, since most of the net moment is that of Mn spins, alone or in chains or layers, on which the other spins' couplings largely cancel, and no order was obtained that differs only in that these alternate.", "In its magnetic order, a distortion strains the crystal by up to 0.4% and shifts atoms by up to 0.01 Å, which is averaged out in the structure that is given."]}, "run_times": {"this_property": ["Drawing of randomly displaced supercells: 2 s on 4 vCPUs (Intel Xeon).", "r²SCAN+U single point, 104 runs (spin-polarised): from 15 s (56 atoms, 9 k-points) to 63 s (70 atoms, 12 k-points) on 16 vCPUs, summing to 52 min.", "PBEsol+U single point, 4 runs (14 atoms, spin-polarised): from 9 s (32 k-points, light settings) to 20 s (60 k-points) on 4 vCPUs (AMD EPYC), summing to 56 s.", "PBEsol+U single point (14 atoms, 245 k-points, spin-polarised): 18 s on 16 vCPUs (AMD EPYC).", "PBEsol+U search for the lowest filling of the orbitals, 2 runs (14 atoms, 16 k-points, spin-polarised, light settings): 6 to 9 s each on 4 vCPUs (AMD EPYC).", "PBEsol+U relaxation (14 atoms, 60 k-points, spin-polarised, 5 steps): 14 s on 16 vCPUs (AMD EPYC).", "PBEsol+U single point with band energies, 2 runs (14 atoms, 245 k-points, spin-polarised): 17 s (bands at 23 k-points) and 24 s (bands at 124 k-points) on 16 vCPUs (AMD EPYC).", "PBEsol+U DFPT permittivity and Born charges with their ground state (14 atoms, 144 k-points, further k-points of its own for the field's response, spin-polarised): 62 s on 16 vCPUs (AMD EPYC).", "phono3py and FourPhonon, phonon Boltzmann transport with three-phonon scattering and randomly sampled four-phonon processes, after a fit of force constants to given forces (14 atoms, 490 three-phonon q-points): 2.8 min on 16 vCPUs (AMD EPYC).", "Together these used 15 vCPU-hours."]}}